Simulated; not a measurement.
{"formula": "Mg2Au9", "space_group": "C2/m", "property": "electric field gradients and quadrupole couplings", "method": {"name": "r²SCAN", "program": "dft", "known_error": "These runs use's own PAW data, which differ from the ground state's."}, "notes": ["The gradients are for atoms at rest. Vzz is the tensor's principal value of largest size. A coupling is the size of eQVzz/h, for the isotope's tabulated quadrupole moment Q (Stone, IAEA, INDC(NDS)-0833, 2021). A site's number counts its element's sites in the structure's order.", "Spin–orbit coupling is left out, which can move the gradients at and beside Au. In our tests it moved some heavy elements' by next to nothing, and Bi's in Bi₂Se₃ by over half."], "caution": "Some of these results are doubtful; see the notes after them.", "values": {"sites": {"Mg": {"Vzz_1e21_V_per_m2": -0.07, "asymmetry": 0.57, "isotope": "25Mg", "quadrupole_coupling_size_MHz": 0.347, "highest_NQR_line_MHz": 0.098}, "Au1": {"Vzz_1e21_V_per_m2": -13.4, "asymmetry": 0.44, "Vzz_axis": "at 40° to its shortest bond (to Au)", "isotope": "197Au", "quadrupole_coupling_size_MHz": 177, "highest_NQR_line_MHz": 91.5}, "Au2": {"Vzz_1e21_V_per_m2": -7.07, "asymmetry": 0.51, "Vzz_axis": "at 45° to its shortest bond (to Au)", "isotope": "197Au", "quadrupole_coupling_size_MHz": 93.5, "highest_NQR_line_MHz": 48.7}, "Au3": {"Vzz_1e21_V_per_m2": 6.24, "asymmetry": 0.47, "Vzz_axis": "at 77° to its shortest bond (to Au)", "isotope": "197Au", "quadrupole_coupling_size_MHz": 82.6, "highest_NQR_line_MHz": 42.8}, "Au4": {"Vzz_1e21_V_per_m2": -5.78, "asymmetry": 0.86, "Vzz_axis": "at 82° to its shortest bond (to Mg)", "isotope": "197Au", "quadrupole_coupling_size_MHz": 76.5, "highest_NQR_line_MHz": 42.7}, "Au5": {"Vzz_1e21_V_per_m2": -7.38, "asymmetry": 0.57, "Vzz_axis": "along b", "isotope": "197Au", "quadrupole_coupling_size_MHz": 97.6, "highest_NQR_line_MHz": 51.4}}}, "structure": {"cell": {"a": 14.845, "b": 4.103, "c": 6.526, "beta": 106.15}, "sites": [["Mg", "4i", 0.362, 0, 0.8151], ["Au", "2a", 0, 0, 0], ["Au", "4i", 0.0891, 0, 0.4479], ["Au", "4i", 0.1825, 0, 0.9085], ["Au", "4i", 0.2706, 0, 0.365], ["Au", "4i", 0.4539, 0, 0.2609]], "relaxed_in": "r²SCAN", "starting_structure": "a guess, made by putting other elements into another crystal's structure, and relaxing or resizing it with learned potentials"}, "ground_state": {"method": "r²SCAN", "program": "dft", "energy_above_hull_meV_per_atom": 0, "magnetic_order": "none"}, "notes_on_the_results": {"notes": ["At Au3, a coarser mesh of k-points changes the gradient by 11%.", "At Au5, a coarser mesh of k-points changes the gradient by 7%.", "By Löwdin's projections in the DFT code, Au1's d orbitals hold 9.79 electrons, and dxy + dx²−y² − (dxz + dyz)/2 − dz² is +0.02, with z along the axis of Vzz; Au2's d orbitals hold 9.79 electrons, and dxy + dx²−y² − (dxz + dyz)/2 − dz² is +0.01, with z along the axis of Vzz; Au5's d orbitals hold 9.79 electrons, and dxy + dx²−y² − (dxz + dyz)/2 − dz² is +0.01, with z along the axis of Vzz. These counts move charge from anions to cations, so they compare only between sites with like neighbours, and to about 0.03 electron. A positive imbalance makes Vzz more positive, but uneven p orbitals, which aren't counted, often outweigh it.", "The gradient at Au1, Au2, Au3, Au4 and Au5 is less sure than the known error says. Those of linear gold(I) were 11 to 38% too small, and those of square-planar gold(III) up to 1.9 mm/s off, most of all where the measured one is near zero.", "At Mg, a coarser mesh of k-points may change the gradient by up to a quarter, or by 0.04 × 10²¹ V/m² where it is small.", "Where the asymmetry is near 1, Vzz's sign and axis say little."]}, "run_times": {"this_property": ["r²SCAN single point with electric field gradients (11 atoms, 1,080 k-points): 53 s on 16 vCPUs (Intel Xeon).", "r²SCAN single point with electric field gradients on a coarser k-mesh as a check (11 atoms, 450 k-points): 59 s on 4 vCPUs (Intel Xeon).", "r²SCAN single point (11 atoms, 450 k-points): 18 s on 16 vCPUs (AMD EPYC).", "Together these used 23 vCPU-minutes."]}}